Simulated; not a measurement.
{"material": "amorphous In₅₁Sn₃₃Hf₁₆ oxide", "family": "amorphous oxide semiconductors", "design": {"base": "In", "second": "Hf", "second_percent": 16, "third": "Sn", "third_percent": 33, "fourth": null, "fourth_percent": 0}, "nominal_atomic_percent": {"Hf": 5.83, "In": 18.58, "O": 63.57, "Sn": 12.02}, "method": "One cell of this glass, which learned potentials quenched from the melt and DFT then relaxed. One cell's values scatter about the glass's. Springs kept the hot anions from pairing. So fast a quench leaves more disorder than a real glass has, and the composition may really crystallise or unmix. VASP then calculated the cells in r²SCAN+rVV10 at one k-point, without spin. A cell counts as relaxed if no force is over 0.15 eV/Å. A learned potential proposes how the ions follow a strain or a field, and directions in which it slides are pinned. That can leave one cell's modulus a fifth too high. The moduli are Voigt's averages, an upper bound. Neighbours are counted within 1.32 times the cation's usual distance to its three nearest anions, and their means are over the cations. The mean bond length averages each kind of bond's median. The formation energy is from the elements' crystals and molecules, whose runs had their own cutoff and k-meshes, with no correction. The electrons' responses are plain r²SCAN's. ε∞ is from our DFT code, by perturbation theory on a 3×3×3 mesh, with the cells as VASP had relaxed them. The ions' part of κ is VASP's, with Born charges from a finite field at one k-point. The spectrum is VASP's, of independent electrons on a 3×3×3 mesh, with the empty bands raised by HSE06's shift. Tauc's line is fitted where α is 30,000 to 200,000 per cm, and no gap is given where it ends well below the cells' lowest transitions. The index is at 633 nm, from our DFT code's ε∞, with that spectrum's dispersion.", "check_against_measurements": {"summary": "Against measurements on dense films and bulk glasses of oxides and oxynitrides, this method's mean error, and its root-mean-square error in a change, were: density 1% low and 5% (45 cases); Young's modulus 18% low and 21% (29 cases); index 1% high and 3% (34 cases); dielectric constant κ 3% low and 37% (76 cases); Tauc gap 13% low and 23% (31 cases, and 1 with no value). Over amorphous materials of all sorts, they were 1% high and 2% for 50 bond lengths, and 1% high and 13% for 53 coordination numbers. No formation energy or thermal conductivity was compared. Those cases had ε∞ from VASP's finite field at one k-point, so the index and κ with our DFT code's ε∞ haven't been compared with measurements.", "properties": {"density": {"bar": "met", "least_change_taken_as_resolved": "12%"}, "Young's modulus": {"bar": "missed, with an error in a change of 21% (23% among films), against a bar of 11% and 64% for predicting no change", "least_change_taken_as_resolved": "26%"}, "refractive index": {"bar": "missed, with an error in a change of 4.1% among films, against a bar of 3.5% and 19% for predicting no change", "least_change_taken_as_resolved": "7%"}, "dielectric constant κ": {"bar": "missed, with an error in a change of 37% (45% among films), against a bar of 15% and 90% for predicting no change", "least_change_taken_as_resolved": "57%"}, "mean bond length": {"bar": "missed, with an error in a change of 2.7% among films, against a bar of 2% and 22% for predicting no change", "least_change_taken_as_resolved": "4%"}, "mean coordination number": {"bar": "missed, with an error in a change of 13% (15% among films), against a bar of 10% and 69% for predicting no change", "least_change_taken_as_resolved": "17%"}}}, "atoms_in_the_cell": {"Hf": 6, "In": 18, "O": 63, "Sn": 12}, "density_g_per_cm3": 6.982, "youngs_modulus_gpa": 119.112, "mean_coordination": 5.694, "mean_bond_length_angstrom": 2.099, "formation_energy_ev_per_atom": -2.107, "static_dielectric_constant": 15.025, "refractive_index": 2.101, "bulk_modulus_gpa": 104.794, "shear_modulus_gpa": 45.443, "electronic_dielectric_constant": 4.219, "hse06_gap_between_levels_at_gamma_ev": 2.602, "failures": [], "structure_from_the_learned_potential": {"cubic_cell_side_angstrom": 11.006, "positions_angstrom": {"Hf": [[9.248, 1.353, 7.342], [0.614, 10.111, 8.306], [8.52, 6.558, 4.709], [6.06, 1.281, 9.612], [1.381, 1.328, 5.595], [8.312, 10.23, 4.878]], "In": [[3.675, 7.93, 9.403], [8.568, 7.734, 1.316], [9.67, 3.906, 9.572], [6.515, 0.095, 2.377], [4.966, 8.188, 2.917], [2.593, 5.645, 2.284], [0.283, 6.805, 7.665], [3.343, 9.446, 6.141], [4.307, 2.932, 1.586], [2.723, 0.002, 10.884], [8.44, 4.441, 1.752], [9.003, 1.054, 10.715], [7.176, 6.426, 9.528], [5.239, 1.626, 4.848], [3.271, 4.934, 7.064], [0.61, 2.551, 1.809], [4.686, 4.131, 9.776], [2.557, 1.806, 8.37]], "O": [[2.731, 1.488, 1.544], [3.321, 4.578, 0.392], [2.505, 2.724, 6.483], [0.517, 3.529, 10.979], [10.471, 8.723, 1.37], [7.004, 5.681, 5.911], [2.783, 3.816, 8.887], [4.445, 8.354, 7.539], [2.464, 6.353, 8.852], [5.574, 1.905, 2.828], [2.191, 9.391, 4.315], [4.532, 10.228, 2.45], [9.077, 6.443, 2.842], [6.961, 0.286, 0.324], [1.713, 8.908, 9.967], [5.537, 2.676, 8.225], [5.273, 5.329, 8.182], [0.116, 2.833, 5.222], [1.403, 8.514, 6.794], [9.712, 10.825, 9.109], [10.896, 5.54, 9.219], [9.826, 3.213, 2.759], [4.273, 4.53, 2.945], [8.689, 3.062, 0.174], [3.178, 7.601, 1.862], [8.05, 8.471, 10.34], [0.028, 0.327, 6.781], [10.293, 9.444, 4.205], [10.165, 7.211, 5.774], [10.563, 0.839, 1.046], [1.374, 5.457, 6.399], [6.489, 10.26, 9.024], [1.647, 10.059, 1.565], [4.183, 9.536, 10.727], [6.675, 8.824, 1.684], [0.902, 0.77, 3.51], [3.319, 0.84, 4.734], [7.414, 4.044, 3.617], [4.027, 1.125, 9.685], [5.481, 7.313, 10.342], [1.182, 6.544, 3.83], [2.43, 10.967, 7.194], [6.52, 0.052, 4.587], [10.453, 2.584, 8.237], [7.962, 4.757, 8.617], [4.905, 8.711, 4.974], [4.407, 6.045, 5.632], [8.323, 10.459, 6.874], [8.114, 5.92, 0.343], [7.609, 8.323, 5.191], [7.912, 1.657, 8.91], [9.639, 4.863, 5.072], [7.272, 7.695, 7.816], [8.544, 10.591, 2.78], [8.038, 2.839, 6.394], [5.698, 2.87, 0.018], [6.296, 6.652, 3.47], [1.556, 3.985, 3.086], [1.288, 0.594, 9.529], [9.178, 1.078, 5.088], [10.252, 8.513, 8.338], [1.124, 6.25, 0.743], [5.355, 3.485, 5.666]], "Sn": [[8.363, 9.312, 8.481], [10.548, 10.481, 2.471], [1.39, 8.194, 0.836], [9.012, 2.993, 4.575], [1.607, 4.99, 10.184], [6.154, 9.24, 10.764], [5.647, 4.977, 4.295], [5.858, 7.51, 6.309], [6.681, 4.03, 7.255], [0.608, 4.743, 4.714], [0.677, 8.181, 4.886], [2.777, 10.937, 3.028]]}}, "structure_relaxed_by_dft": {"cubic_cell_side_angstrom": 10.983, "positions_angstrom": {"Hf": [[9.234, 1.344, 7.33], [0.614, 10.062, 8.308], [8.499, 6.536, 4.693], [6.038, 1.283, 9.589], [1.356, 1.301, 5.583], [8.31, 10.198, 4.877]], "In": [[3.659, 7.918, 9.354], [8.536, 7.72, 1.324], [9.662, 3.864, 9.536], [6.484, 0.11, 2.399], [4.954, 8.153, 2.899], [2.568, 5.632, 2.266], [0.326, 6.78, 7.651], [3.343, 9.466, 6.112], [4.31, 2.944, 1.59], [2.727, 0.037, 10.876], [8.435, 4.433, 1.741], [8.973, 1.032, 10.71], [7.144, 6.403, 9.508], [5.212, 1.618, 4.904], [3.295, 4.835, 6.971], [0.626, 2.543, 1.795], [4.664, 4.111, 9.745], [2.45, 1.829, 8.377]], "O": [[2.729, 1.498, 1.566], [3.305, 4.569, 0.386], [2.527, 2.698, 6.45], [0.544, 3.495, 10.929], [10.443, 8.7, 1.372], [6.997, 5.661, 5.902], [2.771, 3.829, 8.842], [4.448, 8.372, 7.508], [2.429, 6.358, 8.822], [5.519, 1.906, 2.876], [2.184, 9.351, 4.288], [4.52, 10.202, 2.422], [9.092, 6.417, 2.828], [6.919, 0.297, 0.342], [1.681, 8.877, 9.925], [5.536, 2.671, 8.189], [5.271, 5.327, 8.166], [0.118, 2.824, 5.222], [1.409, 8.504, 6.779], [9.688, 10.8, 9.087], [10.858, 5.516, 9.188], [9.836, 3.229, 2.757], [4.278, 4.562, 2.92], [8.692, 3.046, 0.188], [3.164, 7.586, 1.839], [8.031, 8.465, 10.329], [0.015, 0.294, 6.761], [10.265, 9.415, 4.198], [10.145, 7.185, 5.762], [10.539, 0.839, 1.054], [1.4, 5.432, 6.361], [6.482, 10.262, 9.011], [1.64, 10.039, 1.562], [4.161, 9.542, 10.664], [6.654, 8.804, 1.69], [0.9, 0.76, 3.525], [3.319, 0.77, 4.768], [7.401, 4.024, 3.602], [3.993, 1.201, 9.676], [5.458, 7.313, 10.309], [1.162, 6.524, 3.799], [2.406, 10.948, 7.208], [6.52, 0.07, 4.599], [10.5, 2.556, 8.2], [7.967, 4.75, 8.6], [4.891, 8.702, 4.94], [4.4, 6.048, 5.601], [8.301, 10.447, 6.87], [8.053, 5.911, 0.355], [7.598, 8.305, 5.189], [7.907, 1.681, 8.904], [9.61, 4.842, 5.077], [7.241, 7.68, 7.805], [8.52, 10.58, 2.77], [8.019, 2.818, 6.378], [5.713, 2.88, 0.028], [6.326, 6.644, 3.47], [1.581, 3.954, 3.089], [1.254, 0.579, 9.548], [9.183, 1.068, 5.072], [10.226, 8.478, 8.311], [1.099, 6.235, 0.733], [5.317, 3.503, 5.669]], "Sn": [[8.344, 9.276, 8.466], [10.524, 10.456, 2.469], [1.38, 8.18, 0.822], [8.999, 2.979, 4.562], [1.599, 4.99, 10.148], [6.13, 9.232, 10.75], [5.644, 4.969, 4.277], [5.842, 7.506, 6.284], [6.685, 4.031, 7.241], [0.6, 4.727, 4.689], [0.68, 8.152, 4.877], [2.779, 10.906, 3.025]]}}, "run_times": ["r²SCAN response to a field in our DFT code, 4 runs (99 to 104 atoms): 31 to 40 s each on one H100."]}